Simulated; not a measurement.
{"title": "Selective deposition: binding and first reactions of BuCN [pentanenitrile] on methylated amorphous SiO₂ (a model of SiOCH), with 2.8 Si–CH₃ and 1.4 OH per nm²", "notation": "A star marks what is bound to the surface. ·H marks a molecule or ligand that has taken up a hydrogen.", "series": [{"series": "Selective deposition: BuCN [pentanenitrile] on each surface", "what_changes": "the surface"}, {"series": "Selective deposition: each inhibitor on methylated amorphous SiO₂ (a model of SiOCH), with 2.8 Si–CH₃ and 1.4 OH per nm²", "what_changes": "the inhibitor"}], "method": {"slab": "The slab was cut from a glass that the learned potential PET-MAD-S 1.6 quenched from the melt, and that r²SCAN+rVV10 relaxed to zero stress. Its lower part is held, and the cut bonds there are capped with H or OH. That potential chose which silanols to condense, and CH₃ then took the place of four of the six OH that were left. One OH lies in the open, and the other is sheltered, on a Si that also bears a CH₃. r²SCAN+rVV10 relaxed that, and found none of a learned potential's annealed forms lower. For this record DFT relaxed all but the 34 held atoms of the slab's 109 (Si₂₉C₄H₂₀O₅₆), in a periodic cell of 12.05 by 12.04 Å at 91° (1.45 nm²) that is 32.5 Å high.", "dft": "Plane-wave PAW DFT, with a cutoff of 540 eV (around which the plane waves fade out), the Γ point alone, Gaussian smearing of 0.01 eV and a dipole correction. Each gas is one molecule in a box, at the same cutoff. Structures were converged on r²SCAN+rVV10's own forces, to 0.03 eV/Å unless a doubt says otherwise, by our optimiser, in which a learned potential only chooses the next point. Each energy is then a single point with a search for lower electronic states, magnetic ones included. The values in HSE06-D3(BJ), optB88-vdW, rev-vdW-DF2 and ωB97M-V are such single points on r²SCAN+rVV10's structures, and not those methods' own minima or saddles.", "search_for_poses": "Poses of the whole molecule were proposed by the learned potential PET-MAD-S 1.6.0 and another learned potential, from 240 starts and by brief heating. DFT relaxed 7 of the lowest. The bound state is the lowest that stayed whole, of those and of the reactions' own starts, and a lower one may exist.", "search_for_reactions": "The sorts of reaction were chosen by rule, from the molecule's groups and the face's sites. Each was searched with the potential PET-MAD (PET-MAD-S 1.6, learned from r²SCAN without spin), with D3(BJ) added, from many docked starts at a few sites of each kind and from the lowest poses, by climbing from half-made bonds and by driving them. A second search with a learned potential proposed further paths. DFT followed the likeliest paths of the likeliest sorts, going by their tops and by how firmly their products are held. A product is its own path's, and a lower one may lie at another site. A saddle has a negative curvature in DFT, and was followed down on both sides. No barrier was searched for between the gas, the bound state and a path's own start. A lower path, or another reaction altogether, may exist.", "warnings": "The optimiser's points go through the program's interface for dynamics, which can warn of a trajectory's energy whenever the search jumps to an unrelated structure. A real change of electronic state at a given structure shows against its single point, and is then listed as a doubt.", "states": "All of these are r²SCAN+rVV10's, unless a key names another method. An atom's number is its place in the cell, and a bonded neighbour is any atom within about 1.3 times the sum of the covalent radii, which at a saddle can be a mere contact. Energies count from the surface before the step, with any arriving gas far away. An imaginary wavenumber is from DFT's curvature along a direction that the optimiser's model gave, so its size is a lower limit. A slab's gap and edges are those of the whole thin slab at its k-points, surface states and underside included, so they aren't the material's own. Where a molecule has no bound empty level, its LUMO is a state of its box. The dipole is the whole cell's, and is positive where its positive end is on top. Lists of vibrations hold the other atoms still, and so can give a smaller imaginary one. Positions are those of the molecule and the atoms that hold it, with the vacuum along +z."}, "known_errors": ["This method's transition states missed our check against measurements: r²SCAN+rVV10 put 18 of 19, mostly of small molecules on silicon and metals, lower against the gas than experiments do, and was off by 0.38 eV on average (76% of their mean size, or 3.7 decades in a rate at 250 °C), and rev-vdW-DF2 by 0.30 eV (59%). A second check judged r²SCAN+rVV10's mean errors by pass marks that we fixed beforehand. Its measurements are mostly of small molecules, and its desorptions mostly of weakly bound ones, near 200 K. The 55 free-energy barriers to desorption from metals were 22% off, mostly too high, which passes, but is no better than guessing one value for all (rev-vdW-DF2 was 30% off, mostly too low, and misses). Without Au and Ag r²SCAN+rVV10's error is 32%, which would miss. The 31 on bare oxides and graphite were 18% off, which passes (rev-vdW-DF2 was 29% off, and misses). The 20 prefactors of desorption were 1.5 decades off, mostly too high, which only just passes, but is no better than guessing one value for all. The 16 free-energy barriers to a first reaction on metals were 26% off, mostly too low, which misses (rev-vdW-DF2 was 26% off, mostly too low, and misses). The 14 free-energy barriers to a layer's decomposition on metals were 51% off, mostly too high, which misses, and is no better than guessing one value for all (rev-vdW-DF2 was 50% off, and misses). The worst was four times too high, in a perfect layer that left its fragments no free site, and 3 more layers gave no value. The 10 chances that a precursor reacts at a collision were 4.2 decades off, too high in 8, which misses, and is no better than guessing one value for all (rev-vdW-DF2 was 4.0 decades off, too high in 8, and misses). About half of those references are our estimates from the dose that saturates a face, whereas the calculation is for its best site. The 12 chances that H₂ or CH₄ reacts at a collision with a metal were 1.6 decades off, too high in 12, which passes (rev-vdW-DF2 was 1.0 decades off, too high in 10, and passes). The 43 full layers' densities were 27% off, which misses. On metals the outcome was right for 42 of 43 molecules that react on heating, and 18 of 27 that leave whole, which misses. Another 5 of its slowest cases hadn't ended. No rate was checked for a precursor of Mo, Ru or Hf, on a native oxide, or for any precursor on a layer.", "In r²SCAN+rVV10, 39 bound states moved by 0.02 eV on average (1% of the binding), and by 0.2 eV at most. The tops of 34 fastest reactions moved by 0.11 eV (11% of the barrier): four were lower by 0.1 to 0.5 eV, and three were higher, the worst by 0.8 and 1.2 eV. Once a slower reaction's top fell by 0.5 eV, which made it the fastest. Both searches share their potentials and their rules for sites, so they can miss the same path.", "Outside the rates, energies are electronic ones, extrapolated to no smearing, with no zero-point, thermal or entropy terms and no spin–orbit coupling. They hold for this slab and coverage, and the slab's size wasn't varied for this case.", "The face is one ideal slab, without steps, defects or impurities other than any that its description names, and it carries one such molecule in each cell.", "These are calculated steps on ideal slabs, and no forecast of whether or where a film grows, even where the methods agree. A rule that we built on such steps called 22 of 50 published cases of selective deposition rightly (44%), where always saying “no selectivity” gets 25.", "The SiOCH slab may not be in its lowest form. "], "doubts": ["This is one patch of 1.5 nm² of one glass, whose sites differ from each other and from other patches'. It has strained small rings, and hollows about 5 Å deep. Its methyls are all on top, where a real low-k film also has them inside, and often pores."], "binding": {"value": {"quantity": "adsorption energy, which is negative where it binds. With its sign turned it's the barrier to desorption, if none lies in the way of adsorption", "eV": {"r²SCAN+rVV10": -0.9, "HSE06-D3(BJ)": -1.0, "optB88-vdW": -1.11, "rev-vdW-DF2": -0.85, "ωB97M-V": -0.95}, "agreement": "The slab's 5 methods with dispersion agree on the sign, and span 0.26 eV, or 29% of r²SCAN+rVV10's value."}, "relaxed_poses_above_the_lowest_in_r²SCAN+rVV10_eV": "0.00, 0.06, 0.09, 0.09, 0.10, 0.26, 0.26. These are the relaxations' own energies, before any search for a lower magnetic state.", "held_by": "1 hydrogen bond between its N and the face's H", "shortest_distances_Å": {"its N to the face's H": 1.79}, "states": {"the surface alone": {"bonded_neighbours_Å": {"Si62": "O68 1.62, O49 1.63, O89 1.64, O56 1.64", "H107": "O106 0.96"}, "bader_charges_e": {"Si62": 3.34, "H107": 0.61}, "gap_eV": {"r²SCAN+rVV10": 6.29, "HSE06-D3(BJ)": 7.33}, "band_edges_from_the_vacuum_eV": {"r²SCAN+rVV10": {"highest_filled": -7.73, "lowest_empty": -1.43}, "HSE06-D3(BJ)": {"highest_filled": -8.57, "lowest_empty": -1.24}}, "dipole_e_Å": -0.13}, "the free molecule": {"bonded_neighbours_Å": {"N115": "C114 1.15", "H122": "C112 1.09"}, "bader_charges_e": {"N115": -1.27, "H122": -0.01}, "homo_lumo_gap_eV": {"r²SCAN+rVV10": 7.72, "HSE06-D3(BJ)": 8.13}}, "the bound molecule": {"bonded_neighbours_Å": {"Si62": "O68 1.62, O49 1.63, O89 1.64, O56 1.64", "H107": "O106 0.98", "N115": "C114 1.15", "H122": "C112 1.09"}, "bader_charges_e": {"Si62": 3.34, "H107": 0.66, "N115": -1.33, "H122": 0.0, "sum over the atoms from the gas": 0.03}, "gap_eV": {"r²SCAN+rVV10": 6.21, "HSE06-D3(BJ)": 7.35}, "dipole_e_Å": -0.23}}, "vibrations": {"method": "r²SCAN+rVV10, harmonic, with imaginary wavenumbers written as negative", "moving_atoms": "C5H10N", "zero_point_energy_less_the_reactants_eV": 0.04, "wavenumbers_per_cm": [3337, 3112, 3103, 3090, 3086, 3045, 3039, 3026, 3021, 2997, 2339, 1500, 1491, 1483, 1474, 1437, 1403, 1383, 1338, 1322, 1316, 1253, 1232, 1123, 1118, 1065, 1015, 995, 935, 930, 831, 817, 736, 679, 589, 399, 385, 267, 247, 216, 145, 130, 101, 94, 73, 58, 45, 34]}, "positions_Å": "O49 13.45 6.79 11.27; O56 13.75 4.57 12.62; Si62 13.21 6.12 12.74; O68 11.71 6.10 13.36; O89 13.99 7.17 13.72; O106 11.07 0.88 15.92; H107 12.03 1.09 15.92; C110 15.55 6.30 17.07; C111 15.72 4.82 16.78; C112 15.68 4.52 15.29; C113 15.80 3.03 14.94; C114 14.63 2.27 15.35; N115 13.70 1.69 15.68; H116 14.59 6.67 16.70; H117 15.60 6.51 18.14; H118 16.33 6.89 16.58; H119 14.93 4.25 17.28; H120 16.66 4.46 17.21; H121 16.48 5.05 14.77; H122 14.75 4.91 14.87; H123 16.67 2.58 15.42; H124 15.92 2.89 13.87"}, "reactions": [{"sort": "addition of the face's O–H across its C≡N bond", "equation": "O–H* + BuCN → O–(BuCN·H)*", "reacting_bonds": {"where_the_path's_search_began": "at an OH bonded to one Si, with that group's own hydrogen", "bonds_to_form": ["H107–N115", "C114–O106"], "bonds_to_break": ["O106–H107"]}, "outcome": "One saddle was found on the path. The product has a lower form, which a learned potential found and DFT relaxed, and the way to it wasn't calculated. The reaction energy is that form's.", "clusters": "A value “on a cluster” is the slab's in ωB97M-V, plus the named method's less ωB97M-V's on C5H13NOSi, which is cut from each structure around the reacting atoms, with H on its 3 cut bonds. A gas is its own cluster. Those runs are the DFT code's, all-electron and scalar-relativistic, with the functionals in x2c-TZVPPall with added diffuse functions, and with no counterpoise correction. CCSD(T) is on restricted Hartree–Fock orbitals, with a frozen core and frozen natural orbitals, in x2c-TZVPPall, and MP2 adds the step to x2c-QZVPPall with diffuse functions, without extrapolating. Whatever the cluster leaves out, such as most of a molecule's binding by dispersion, stays the hybrid's. As a test of the cut, the change from r²SCAN+rVV10 to ωB97M-V in the barrier differs by 0.06 eV between cluster and slab, or 3% of that value.", "values": [{"quantity": "barrier, from the bound molecule to the highest saddle", "eV": {"r²SCAN+rVV10": 2.13, "HSE06-D3(BJ)": 2.3, "optB88-vdW": 2.05, "rev-vdW-DF2": 2.0, "ωB97M-V": 2.35}, "agreement": "The slab's 5 methods with dispersion span 0.35 eV, or 16% of r²SCAN+rVV10's value."}, {"quantity": "energy of the highest saddle, from the reactants apart", "eV": {"r²SCAN+rVV10": 1.23, "CCSD(T) on a cluster": 1.53, "HSE06-D3(BJ)": 1.3, "optB88-vdW": 0.94, "rev-vdW-DF2": 1.14, "ωB97M-V": 1.4}, "agreement": "The slab's 5 methods with dispersion agree on the sign, and span 0.46 eV, or 37% of r²SCAN+rVV10's value."}, {"quantity": "reaction energy with all the products on the surface, from the reactants apart", "eV": {"r²SCAN+rVV10": -0.76, "HSE06-D3(BJ)": -0.83, "optB88-vdW": -0.83, "rev-vdW-DF2": -0.66, "ωB97M-V": -0.66}, "agreement": "The slab's 5 methods with dispersion agree on the sign, and span 0.17 eV, or 22% of r²SCAN+rVV10's value."}], "states": [{"state": "the path's start", "is": "a minimum", "energy_eV": -0.71, "lengths_Å": {"H107–N115": 1.87, "C114–O106": 3.26, "O106–H107": 0.97}, "bonded_neighbours_Å": {"O106": "H107 0.97, Si71 1.60", "H107": "O106 0.97", "C114": "N115 1.15, C113 1.45", "N115": "C114 1.15"}, "bader_charges_e": {"O106": -1.49, "H107": 0.65, "C114": 0.97, "N115": -1.32, "sum over the atoms from the gas": 0.02}, "gap_eV": {"r²SCAN+rVV10": 6.32, "HSE06-D3(BJ)": 7.39}, "dipole_e_Å": -0.09}, {"state": "the saddle", "is": "a saddle", "energy_eV": 1.23, "lengths_Å": {"H107–N115": 1.08, "C114–O106": 2.19, "O106–H107": 1.67}, "angles_deg": {"O106–H107–N115": 121, "H107–O106–C114": 52}, "imaginary_wavenumber_per_cm": 698, "bonded_neighbours_Å": {"O106": "Si71 1.58", "H107": "N115 1.08", "C114": "N115 1.18, C113 1.43", "N115": "H107 1.08, C114 1.18"}, "bader_charges_e": {"O106": -1.51, "H107": 0.57, "C114": 1.03, "N115": -1.35, "sum over the atoms from the gas": 0.18}, "gap_eV": {"r²SCAN+rVV10": 3.96, "HSE06-D3(BJ)": 5.16}, "dipole_e_Å": 0.11}, {"state": "the path's end", "is": "a minimum", "energy_eV": -0.65, "lengths_Å": {"H107–N115": 1.02, "C114–O106": 1.38, "O106–H107": 2.35}, "bonded_neighbours_Å": {"O106": "C114 1.38, Si71 1.62", "H107": "N115 1.02", "C114": "N115 1.26, O106 1.38, C113 1.49", "N115": "H107 1.02, C114 1.26"}, "bader_charges_e": {"O106": -1.46, "H107": 0.36, "C114": 1.33, "N115": -1.22, "sum over the atoms from the gas": 0.26}, "gap_eV": {"r²SCAN+rVV10": 5.3, "HSE06-D3(BJ)": 6.35}, "dipole_e_Å": -0.4}, {"state": "the settled product", "bonded_neighbours_Å": {"O106": "C114 1.37, Si71 1.63", "H107": "N115 1.02", "C114": "N115 1.26, O106 1.37, C113 1.49", "N115": "H107 1.02, C114 1.26"}, "bader_charges_e": {"O106": -1.45, "H107": 0.35, "C114": 1.34, "N115": -1.24}, "gap_eV": {"r²SCAN+rVV10": 5.27, "HSE06-D3(BJ)": 6.32}, "dipole_e_Å": -0.3}], "vibrations_at_its_top": {"method": "r²SCAN+rVV10, harmonic, with imaginary wavenumbers written as negative", "moving_atoms": "C5H10NO", "zero_point_energy_less_the_reactants_eV": -0.04, "wavenumbers_per_cm": [3105, 3100, 3087, 3078, 3040, 3028, 3015, 2999, 2993, 2655, 2111, 1502, 1489, 1483, 1470, 1402, 1401, 1388, 1340, 1327, 1311, 1255, 1219, 1121, 1112, 1062, 1006, 944, 936, 882, 871, 825, 803, 746, 628, 571, 397, 322, 282, 274, 258, 239, 209, 138, 112, 100, 72, 62, 41, 30, -699]}, "positions_Å": {"the saddle": "Si71 10.35 0.73 14.59; O106 11.18 0.92 15.92; H107 11.27 1.19 17.56; C110 15.69 4.05 15.61; C111 15.15 2.91 16.46; C112 14.61 1.78 15.59; C113 14.11 0.57 16.40; C114 12.96 0.86 17.20; N115 12.22 1.13 18.08; H116 14.92 4.45 14.95; H117 16.07 4.86 16.23; H118 16.50 3.70 14.97; H119 14.36 3.28 17.12; H120 15.94 2.51 17.11; H121 15.40 1.41 14.94; H122 13.79 2.14 14.96; H123 14.89 0.22 17.10; H124 13.85 -0.28 15.76", "the settled product": "Si71 10.33 0.64 14.45; O106 11.36 0.60 15.71; H107 9.96 2.39 16.64; C110 15.53 2.65 15.27; C111 14.21 2.48 16.00; C112 14.04 1.10 16.61; C113 12.81 1.00 17.53; C114 11.54 1.37 16.83; N115 10.77 2.28 17.25; H116 15.64 1.91 14.48; H117 15.63 3.64 14.83; H118 16.36 2.49 15.96; H119 13.38 2.68 15.31; H120 14.12 3.24 16.79; H121 14.93 0.84 17.20; H122 13.97 0.35 15.82; H123 12.91 1.65 18.39; H124 12.71 -0.03 17.88"}}], "rates": {"about": "Rates are by transition-state theory, from each named method's energies on r²SCAN+rVV10's structures, with a value for each temperature. The spread is the range of the methods' logarithms. rev-vdW-DF2 and optB88-vdW are close kin, so their agreement shows little. Gases are ideal, with their translation, rigid rotation, symmetry number and spin. Calculated vibrations are r²SCAN+rVV10's harmonic ones, of the whole molecule and of the surface's light atoms that it engages. A small imaginary one counts as real, and any under 50 cm⁻¹ is raised to that. Every site is taken to cover 0.2 nm², to match the calculated one, to ignore its neighbours and to trap each molecule that strikes it while it's empty. Desorption follows from that by detailed balance. “At once” marks a constant over kT/h, about 10¹³ s⁻¹, where this theory fails and no spread is given. A reaction's rate is how fast an unreacted site is converted for good, if that were its only reaction. A product can fall back until its by-product leaves, or until a further step uses it up, which is assumed to take a second. Only the time that a site spends unreacted is counted, so a rate can exceed that step's. The rate includes the wait for a molecule, so it can't exceed the collisions, and methods that all reach that limit may still differ on the barrier. Tunnelling, other conformers and a weakly bound molecule's free gliding are left out, so the spread isn't the whole error. These are single steps on an ideal face, and not rates of growth.", "celsius": [150, 250, 350, 450], "gas_pressure_Pa": 10, "log10_collisions_with_a_site_per_second": [4.4, 4.4, 4.4, 4.3], "the_whole_molecule": {"vibrations": "calculated", "entropy_of_adsorption_J_per_mol_K_at_250_C_and_1_bar": -180, "desorption": {"log10_prefactor_per_second_at_250_C": 17.6, "arrhenius_activation_energy_eV_at_250_C": {"r²SCAN+rVV10": 0.79, "rev-vdW-DF2": 0.75, "optB88-vdW": 1.0, "HSE06-D3(BJ)": 0.89, "ωB97M-V": 0.84}, "log10_rate_constant_per_second": {"r²SCAN+rVV10": [8.1, 10.0, 11.2, 12.0], "rev-vdW-DF2": [8.7, 10.4, 11.5, 12.3], "optB88-vdW": [5.6, 7.9, 9.5, 10.6], "HSE06-D3(BJ)": [7.0, 9.0, 10.4, 11.3], "ωB97M-V": [7.5, 9.5, 10.8, 11.7], "spread": [3.1, 2.5, 2.0, 1.7]}}, "log10_share_of_sites_taken_if_it_did_not_react": {"r²SCAN+rVV10": [-3.7, -5.6, -6.8, -7.7], "rev-vdW-DF2": [-4.2, -6.0, -7.2, -8.0], "optB88-vdW": [-1.2, -3.5, -5.1, -6.2], "HSE06-D3(BJ)": [-2.5, -4.6, -6.0, -7.0], "ωB97M-V": [-3.1, -5.1, -6.4, -7.3], "spread": [3.0, 2.5, 2.1, 1.8]}}, "reactions": [{"equation": "O–H* + BuCN → O–(BuCN·H)*", "note": "By r²SCAN+rVV10 at 450 °C its product mostly falls back, so its rate rests on the assumed further step, and would be higher if that is quicker.", "vibrations": "calculated", "over_its_transition_state_from_the_bound_molecule": {"log10_prefactor_per_second_at_250_C": 12.4, "arrhenius_activation_energy_eV_at_250_C": {"r²SCAN+rVV10": 2.06, "rev-vdW-DF2": 1.92, "optB88-vdW": 1.97, "HSE06-D3(BJ)": 2.22, "ωB97M-V": 2.28}, "log10_rate_constant_per_second": {"r²SCAN+rVV10": [-12.1, -7.4, -4.2, -1.9], "rev-vdW-DF2": [-10.4, -6.1, -3.1, -1.0], "optB88-vdW": [-11.1, -6.6, -3.5, -1.3], "HSE06-D3(BJ)": [-14.0, -9.0, -5.5, -3.0], "ωB97M-V": [-14.7, -9.5, -6.0, -3.4], "spread": [4.3, 3.4, 2.9, 2.4]}}, "log10_reverse_rate_constant_per_second": {"r²SCAN+rVV10": [-8.4, -4.1, -1.2, 0.9], "rev-vdW-DF2": [-6.2, -2.3, 0.3, 2.2], "optB88-vdW": [-5.8, -2.0, 0.6, 2.5], "HSE06-D3(BJ)": [-10.0, -5.4, -2.3, 0.0], "ωB97M-V": [-9.3, -4.8, -1.8, 0.4], "spread": [4.2, 3.4, 2.9, 2.5]}, "log10_rate_of_first_reaching_its_product_per_site_per_second": {"r²SCAN+rVV10": [-15.7, -12.9, -11.0, -9.6], "rev-vdW-DF2": [-14.7, -12.1, -10.3, -8.9], "optB88-vdW": [-12.3, -10.1, -8.6, -7.5], "HSE06-D3(BJ)": [-16.5, -13.6, -11.5, -10.0], "ωB97M-V": [-17.8, -14.6, -12.4, -10.8], "spread": [5.5, 4.5, 3.8, 3.3]}, "log10_rate_per_site_per_second": {"r²SCAN+rVV10": [-15.7, -12.9, -11.0, -10.6], "rev-vdW-DF2": [-14.7, -12.1, -10.7, -11.2], "optB88-vdW": [-12.3, -10.1, -9.3, -10.0], "HSE06-D3(BJ)": [-16.5, -13.6, -11.5, -10.3], "ωB97M-V": [-17.8, -14.6, -12.4, -11.4], "spread": [5.5, 4.5, 3.1, 1.4]}}]}, "run_times": ["placing of the adsorbate's starts, by geometry alone: 5 s on 4 vCPUs (AMD EPYC).", "relaxations with a learned potential, and not DFT, 2 runs (124 atoms): 2 to 49 s each on one shared H100.", "anneals by molecular dynamics, and relaxations with a learned potential, and not DFT, 2 runs (124 atoms): 40 to 68 s each on one shared H100.", "search for poses with the learned potential PET-MAD-S 1.6.0 and D3 (124 atoms): 1,383 s on 16 vCPUs (Intel Xeon).", "r²SCAN+rVV10 relaxation, with the learned potential PET-MAD choosing the steps, 11 runs (109 to 124 atoms): 42 to 184 s each on 16 vCPUs (AMD EPYC, Intel Xeon).", "r²SCAN+rVV10 single point, with a search for lower electronic states, 8 runs (109 to 124 atoms): 48 to 173 s each on 16 vCPUs (AMD EPYC, Intel Xeon).", "r²SCAN+rVV10 relaxation of a molecule in the DFT code, with the learned potential PET-MAD choosing the steps (15 atoms): 28 s on 8 vCPUs (AMD EPYC).", "r²SCAN+rVV10 single point of a molecule in the DFT code, with a search for lower electronic states (15 atoms): 35 s on 8 vCPUs (AMD EPYC).", "search for the step's paths with the learned potential PET-MAD and D3(BJ) (124 atoms): 1,777 s on 16 vCPUs (Intel Xeon).", "first guesses at the step's saddles with the learned potential PET-MAD and D3(BJ) (124 atoms): 516 s on 16 vCPUs (AMD EPYC).", "searches for saddles and their ends with a learned potential, and not DFT, 3 runs (124 atoms): 56 to 152 s each on one shared H100.", "turning groups about their bonds, with no energies: 5 s on 4 vCPUs (AMD EPYC).", "checks of the proposed structures with the learned potential PET-MAD and D3(BJ) (124 atoms): 153 s on 8 vCPUs (AMD EPYC).", "r²SCAN+rVV10 search for saddles and their ends in the DFT code, with the learned potential PET-MAD choosing the steps (124 atoms): 697 s on 32 vCPUs (AMD EPYC).", "rev-vdW-DF2 single point, with a search for lower electronic states, 3 runs (109 to 124 atoms): 34 to 115 s each on 16 vCPUs (AMD EPYC, Intel Xeon).", "optB88-vdW single point, with a search for lower electronic states, 3 runs (109 to 124 atoms): 43 to 65 s each on 16 vCPUs (AMD EPYC).", "HSE06-D3(BJ) single point, with a search for lower electronic states, 2 runs (124 atoms): 286 to 416 s each on 16 vCPUs (Intel Xeon).", "ωB97M-V single point, with a search for lower electronic states, 2 runs (124 atoms): 552 to 674 s each on 16 vCPUs (AMD EPYC).", "rev-vdW-DF2 single point of a molecule in the DFT code, with a search for lower electronic states (15 atoms): 61 s on 8 vCPUs (Intel Xeon).", "optB88-vdW single point of a molecule in the DFT code, with a search for lower electronic states (15 atoms): 59 s on 8 vCPUs (Intel Xeon).", "HSE06-D3(BJ) single point of a molecule in the DFT code, with a search for lower electronic states (15 atoms): 80 s on 8 vCPUs (Intel Xeon).", "ωB97M-V single point of a molecule in the DFT code, with a search for lower electronic states (15 atoms): 304 s on 8 vCPUs (Intel Xeon).", "HSE06-D3(BJ) single point, with a search for lower electronic states (109 atoms): 16 s on one H200.", "ωB97M-V single point, with a search for lower electronic states (109 atoms): 32 s on one H200.", "rev-vdW-DF2 single points on 3 structures in the DFT code, with a search for lower electronic states (124 atoms): 132 s on 16 vCPUs (AMD EPYC).", "optB88-vdW single points on 3 structures in the DFT code, with a search for lower electronic states (124 atoms): 345 s on 16 vCPUs (Intel Xeon).", "HSE06-D3(BJ) single points on 3 structures in the DFT code, with a search for lower electronic states (124 atoms): 2,185 s on 16 vCPUs (Intel Xeon).", "ωB97M-V single points on 3 structures in the DFT code, with a search for lower electronic states (124 atoms): 1,970 s on 16 vCPUs (AMD EPYC).", "r²SCAN+rVV10 force constants by finite differences in the DFT code, 8 runs (109 to 124 atoms): 55 to 2,019 s each on 16 vCPUs (AMD EPYC, Intel Xeon).", "r²SCAN+rVV10 force constants by finite differences in the DFT code (15 atoms): 832 s on 8 vCPUs (Intel Xeon).", "single points of a molecule or a capped cluster in HSE06-D3(BJ), ωB97M-V, r²SCAN+rVV10, in a triple-zeta basis, in the DFT code, 5 runs (6 to 21 atoms): 4 to 21 s each on 8 vCPUs (AMD EPYC, Intel Xeon).", "CCSD(T) of a molecule or a capped cluster in a triple-zeta basis, with MP2 in a quadruple-zeta one, in the DFT code, 2 runs (6 to 15 atoms): 6 to 70 s each on 8 vCPUs (AMD EPYC, Intel Xeon).", "CCSD(T) of a molecule or a capped cluster in a triple-zeta basis, with MP2 in a quadruple-zeta one, in the DFT code, 3 runs (21 atoms): 87 to 344 s each on 16 vCPUs (AMD EPYC, Intel Xeon)."]}